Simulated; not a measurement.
{"material": "amorphous SiO₂/largely crystalline HfO₂ with an oxide layer of 50% Be and 50% Tm", "family": "dipole layers between amorphous silica and largely crystalline hafnia", "design": {"dopant": "Be", "codopant": "Tm", "share": 50}, "added_cations_1e14_per_cm2": {"Be": 3.63, "Tm": 3.63}, "method": "Learned potentials made this structure. NEP89 quenched the two films, and PET-MAD relaxed them, and then, with every mass set to 25 u, melted the middle of the stack at 5000 K, held it at 3200 K for 4.5 ps, cooled it to 1400 K in 9 ps and then to 100 K, and relaxed it. r²SCAN in our DFT code at 500 eV (PAW, Γ point, dipole correction) then relaxed it for up to 12 steps, towards 0.12 eV/Å. Atoms tagged 0 stayed where the potentials put them, and those tagged 2 moved as one body. The undoped stacks' and crystalline oxides' values were calculated beforehand in our DFT code, with the same PAW files. A threshold shift is the vacuum step of a blank, which is the same stack with a layer of HfO₂, less this stack's. The learned potential is poor for open 4f shells, so it melted Lu in place of Tm, and only the DFT relaxation tells the two apart. There Tm is trivalent, with its 4f electrons held in the core, so their levels are left out of the gap.", "check_against_measurements": "This method missed its check: for six elements, differences between mean shifts were 0.32 V off, where 0.25 was allowed and predicting no change gives 0.44. That supports a large change's direction, and not its size. The other quantities are unchecked. No measured shift was compared for Be. No measured shift was compared for Tm.", "limits": "There is no silicon channel, gate metal or fixed charge, and the layer was put at the interface by hand. The potentials have no explicit long-range electrostatics. PET-MAD's energies favour large dipoles more than r²SCAN's do, so it probably exaggerates differences between layers. The slab's free faces can set its gap. The melt's height is fixed by an assumed volume for each oxide, which the added thickness mostly repeats.", "note": "This is one small glass. Its step scatters from glass to glass by 0.6 to 1.2 V, depending on the layer, so only the mean of many is a prediction. A state's shares are as our DFT code divides it among the atoms, and another division would give other shares.", "caution": "Some of these results are doubtful; see the notes after them.", "zero_of_the_shifts": "The blank only adds HfO₂ to HfO₂, which should shift nothing, yet its vacuum step lies 0.26 ± 0.05 V from that of the stack with no layer, for an unknown cause. So the zero of these shifts is unsure by about that much, and those from the blank were mostly more negative than the measured ones. This layer's mean shift is negative from the blank and positive from the stack with no layer, so the calculation doesn't show which way it moves a threshold.", "threshold_shift_of_all_cells_V": {"mean": -0.06, "standard_error": 0.083, "cells": 127, "mean_from_the_stack_with_no_layer": 0.203}, "r2SCAN": {"vacuum_step_hafnia_less_silica_eV": -1.02, "slab_gap_eV": 4.568, "highest_filled_state_shares": {"Si": 0.0, "O": 0.95, "Hf": 0.03, "Be": 0.01, "Tm": 0.02}, "lowest_empty_state_shares": {"Si": 0.0, "O": 0.42, "Hf": 0.57, "Be": 0.01, "Tm": 0.01}, "threshold_shift_V": -0.488, "largest_force_left_eV_per_angstrom": 0.096, "dopants": {"Be": {"effective_coordination_number": 2.9, "oxygen_bond_angstrom": 1.541, "share_of_its_oxygens_on_Si": 0.55, "share_of_its_oxygens_on_Hf": 0.36}, "Tm": {"effective_coordination_number": 5.12, "oxygen_bond_angstrom": 2.25, "share_of_its_oxygens_on_Si": 0.58, "share_of_its_oxygens_on_Hf": 0.37}}, "Si_O_Si_bridges": 43, "oxygens_on_one_Si": 11, "O_O_bonds": 0}, "structure_from_the_learned_potentials": {"cell_angstrom": [10.5, 10.5, 29.0], "elements": "Si O O O O O O Si O Si O O Si O Si Si O O O O O O O Si O Si Si Si O Si O O Si O Si O O O Si Si O O O O O O Si Si O O O O O O Si Si O O O O O Si Si O O O O Si O Si O Si O Hf Hf O Hf Hf Hf O O Hf Hf O O Hf Hf O Hf O O O O O O O Hf O Hf Hf O O O Hf O O O O O O Hf O O Hf O O O Hf O O O Hf O O O Hf O Hf O O O O O O O Hf Hf O Hf Hf O O O O Be O Tm Be O Tm O O O Be O Tm O O O O Tm Be", "tags": "000101010101000101100110101010011100000101101001111000110010110010111110122221212221221211212122211112212211221111111222222112211121212112212111111111111111111111", "positions_angstrom": [[4.192, 7.309, 6.617], [10.113, 2.678, 7.293], [5.676, 0.878, 5.495], [4.221, 6.988, 12.82], [7.445, 2.252, 7.001], [4.787, 0.82, 11.606], [2.158, 2.069, 6.772], [4.82, 9.696, 11.71], [2.629, 6.923, 6.39], [1.977, 3.921, 12.112], [1.363, 6.406, 8.718], [1.1, 4.909, 11.143], [7.486, 5.762, 8.952], [6.693, 7.176, 8.839], [5.198, 10.013, 6.314], [7.873, 0.431, 9.952], [8.448, 8.192, 6.751], [7.629, 5.07, 10.367], [8.101, 7.795, 12.949], [10.499, 6.681, 6.35], [5.989, 3.708, 5.628], [4.233, 2.855, 10.034], [2.089, 7.255, 11.235], [3.377, 1.341, 7.568], [3.28, 9.373, 12.09], [1.363, 6.176, 7.09], [8.25, 1.469, 12.85], [5.959, 2.256, 6.378], [2.562, 1.867, 17.792], [1.162, 3.162, 7.454], [6.44, 9.789, 7.336], [0.014, 6.582, 13.455], [0.976, 6.378, 10.394], [1.325, 3.598, 13.57], [8.837, 1.728, 7.598], [5.156, 6.067, 6.258], [8.263, 9.516, 9.154], [6.666, 4.734, 7.998], [5.213, 7.354, 9.456], [9.208, 7.051, 16.037], [4.788, 8.552, 5.711], [6.416, 3.044, 11.274], [4.763, 6.085, 10.38], [4.737, 2.256, 7.478], [6.315, 0.9, 9.706], [1.644, 3.34, 9.009], [6.424, 5.077, 6.404], [5.462, 1.957, 10.624], [8.283, 0.509, 11.506], [8.613, 5.322, 12.536], [3.471, 4.565, 12.234], [8.926, 6.031, 8.268], [8.643, 1.626, 9.206], [3.774, 10.405, 6.984], [7.392, 4.31, 11.814], [9.255, 6.821, 12.401], [4.245, 7.67, 8.215], [7.83, 5.786, 5.903], [5.259, 8.683, 10.5], [1.404, 4.589, 6.767], [2.097, 8.164, 13.952], [2.826, 7.892, 12.532], [8.938, 6.659, 6.758], [8.978, 0.225, 6.986], [8.412, 3.118, 12.584], [2.813, 1.052, 9.065], [10.012, 6.968, 10.902], [2.664, 2.428, 9.904], [2.058, 2.463, 11.391], [4.655, 5.632, 11.954], [5.627, 9.494, 13.153], [8.029, 9.513, 7.544], [4.6, 8.338, 15.831], [9.529, 1.442, 23.078], [4.281, 9.276, 21.977], [0.782, 7.837, 23.501], [6.03, 1.441, 23.078], [0.808, 3.064, 18.096], [9.529, 6.692, 23.077], [4.232, 1.591, 19.735], [2.531, 8.159, 21.684], [7.779, 9.279, 21.98], [2.531, 6.689, 23.074], [6.014, 4.177, 17.901], [0.777, 5.396, 23.443], [0.78, 4.025, 21.975], [9.464, 5.596, 19.394], [7.775, 5.398, 23.45], [2.534, 0.418, 19.297], [0.831, 9.508, 19.708], [7.781, 2.591, 23.504], [9.566, 9.644, 17.734], [6.03, 2.911, 21.689], [2.513, 7.172, 17.774], [7.781, 7.84, 23.505], [4.28, 7.837, 23.503], [7.779, 4.028, 21.978], [0.825, 1.564, 19.607], [7.69, 8.307, 18.171], [5.942, 0.41, 19.365], [7.822, 9.55, 19.824], [2.53, 2.909, 21.683], [4.278, 2.588, 23.503], [4.39, 8.175, 17.876], [7.775, 0.149, 23.453], [9.518, 0.19, 21.493], [2.561, 4.355, 17.873], [7.908, 8.061, 15.912], [0.783, 2.587, 23.502], [2.526, 0.185, 21.492], [2.522, 5.754, 19.336], [7.764, 4.286, 19.844], [4.271, 4.303, 19.87], [4.206, 3.044, 18.305], [2.482, 9.671, 17.525], [0.289, 2.979, 15.811], [5.652, 1.684, 17.684], [0.781, 9.275, 21.976], [9.529, 8.163, 21.689], [6.025, 0.188, 21.493], [0.777, 0.146, 23.445], [4.28, 4.026, 21.976], [2.527, 5.434, 21.491], [7.713, 1.539, 19.404], [9.421, 7.016, 17.7], [6.03, 6.689, 23.077], [6.024, 5.438, 21.491], [6.062, 5.64, 19.355], [9.45, 4.239, 17.912], [4.305, 6.767, 19.478], [4.281, 0.146, 23.448], [9.677, 1.774, 17.844], [6.031, 8.162, 21.689], [6.116, 7.017, 17.791], [9.518, 5.438, 21.492], [7.782, 2.955, 17.972], [9.56, 0.419, 19.367], [9.53, 2.913, 21.689], [2.53, 1.44, 23.075], [0.808, 8.261, 18.031], [4.28, 5.395, 23.447], [0.698, 6.822, 19.472], [8.912, 5.617, 15.445], [0.764, 4.297, 19.793], [0.782, 7.529, 14.379], [0.168, 7.813, 15.774], [9.785, 0.956, 15.845], [1.3, 2.382, 14.759], [6.099, 5.198, 12.556], [3.167, 10.05, 15.438], [5.05, 0.655, 15.287], [6.871, 1.288, 13.59], [7.799, 6.835, 19.618], [6.152, 1.306, 16.232], [4.217, 9.527, 19.672], [9.766, 4.266, 14.102], [6.092, 9.561, 17.879], [7.658, 1.835, 16.241], [1.571, 0.905, 15.049], [9.5, 1.229, 13.819], [6.37, 7.854, 14.319], [5.756, 0.424, 13.938]]}, "structure_after_r2SCAN": {"cell_angstrom": [10.5, 10.5, 29.0], "elements": "Si O O O O O O Si O Si O O Si O Si Si O O O O O O O Si O Si Si Si O Si O O Si O Si O O O Si Si O O O O O O Si Si O O O O O O Si Si O O O O O Si Si O O O O Si O Si O Si O Hf Hf O Hf Hf Hf O O Hf Hf O O Hf Hf O Hf O O O O O O O Hf O Hf Hf O O O Hf O O O O O O Hf O O Hf O O O Hf O O O Hf O O O Hf O Hf O O O O O O O Hf Hf O Hf Hf O O O O Be O Tm Be O Tm O O O Be O Tm O O O O Tm Be", "tags": "000101010101000101100110101010011100000101101001111000110010110010111110122221212221221211212122211112212211221111111222222112211121212112212111111111111111111111", "positions_angstrom": [[4.192, 7.309, 6.617], [10.113, 2.678, 7.293], [5.676, 0.878, 5.495], [4.216, 6.996, 12.735], [7.445, 2.252, 7.001], [4.714, 0.842, 11.596], [2.158, 2.069, 6.772], [4.805, 9.712, 11.64], [2.629, 6.923, 6.39], [2.04, 3.894, 12.1], [1.363, 6.406, 8.718], [1.193, 4.894, 11.127], [7.486, 5.762, 8.952], [6.693, 7.176, 8.839], [5.198, 10.013, 6.314], [7.913, 0.417, 9.96], [8.448, 8.192, 6.751], [7.607, 5.064, 10.351], [8.154, 7.746, 12.8], [10.499, 6.681, 6.35], [5.989, 3.708, 5.628], [4.233, 2.869, 9.974], [2.094, 7.286, 11.151], [3.377, 1.341, 7.568], [3.285, 9.386, 12.096], [1.363, 6.176, 7.09], [8.298, 1.473, 12.697], [5.959, 2.256, 6.378], [2.56, 1.605, 17.479], [1.162, 3.162, 7.454], [6.44, 9.789, 7.336], [0.091, 6.519, 13.287], [0.996, 6.347, 10.363], [1.381, 3.511, 13.529], [8.837, 1.728, 7.598], [5.156, 6.067, 6.258], [8.263, 9.516, 9.154], [6.666, 4.734, 7.998], [5.213, 7.354, 9.456], [9.214, 6.843, 15.799], [4.788, 8.552, 5.711], [6.208, 3.195, 11.388], [4.78, 6.061, 10.353], [4.737, 2.256, 7.478], [6.365, 0.953, 9.83], [1.644, 3.34, 9.009], [6.424, 5.077, 6.404], [5.431, 2.007, 10.676], [8.462, 0.409, 11.466], [8.628, 5.251, 12.527], [3.538, 4.527, 12.253], [8.926, 6.031, 8.268], [8.643, 1.626, 9.206], [3.774, 10.405, 6.984], [7.375, 4.343, 11.792], [9.294, 6.734, 12.319], [4.245, 7.67, 8.215], [7.83, 5.786, 5.903], [5.21, 8.705, 10.427], [1.404, 4.589, 6.767], [2.111, 8.112, 13.879], [2.825, 7.884, 12.452], [8.938, 6.659, 6.758], [8.978, 0.225, 6.986], [8.417, 3.063, 12.265], [2.813, 1.052, 9.065], [10.004, 6.867, 10.802], [2.672, 2.43, 9.885], [2.1, 2.439, 11.377], [4.672, 5.624, 11.925], [5.716, 9.432, 12.976], [8.029, 9.513, 7.544], [4.602, 8.152, 15.545], [9.505, 1.175, 22.76], [4.257, 9.009, 21.659], [0.759, 7.57, 23.184], [6.006, 1.174, 22.761], [0.814, 2.825, 17.816], [9.505, 6.425, 22.759], [4.208, 1.343, 19.439], [2.507, 7.892, 21.367], [7.755, 9.012, 21.663], [2.507, 6.422, 22.756], [5.992, 3.94, 17.578], [0.753, 5.129, 23.126], [0.756, 3.758, 21.658], [9.446, 5.362, 19.094], [7.751, 5.131, 23.133], [2.52, 0.172, 19.0], [0.806, 9.26, 19.412], [7.757, 2.324, 23.186], [9.568, 9.455, 17.408], [6.007, 2.644, 21.371], [2.49, 6.914, 17.462], [7.758, 7.573, 23.187], [4.256, 7.57, 23.185], [7.755, 3.761, 21.661], [0.824, 1.31, 19.308], [7.637, 8.048, 17.881], [5.924, 0.161, 19.072], [7.813, 9.289, 19.512], [2.506, 2.642, 21.366], [4.254, 2.321, 23.185], [4.352, 7.934, 17.586], [7.751, -0.118, 23.135], [9.494, -0.078, 21.176], [2.548, 4.108, 17.576], [7.894, 7.812, 15.664], [0.759, 2.32, 23.184], [2.502, -0.082, 21.174], [2.499, 5.505, 19.03], [7.729, 4.021, 19.533], [4.253, 4.05, 19.557], [4.189, 2.794, 18.003], [2.479, 9.421, 17.238], [0.347, 2.752, 15.693], [5.666, 1.454, 17.436], [0.757, 9.008, 21.658], [9.505, 7.896, 21.371], [6.002, -0.079, 21.175], [0.753, -0.121, 23.128], [4.256, 3.759, 21.658], [2.503, 5.167, 21.174], [7.693, 1.28, 19.142], [9.402, 6.807, 17.456], [6.006, 6.422, 22.76], [6.0, 5.17, 21.173], [6.026, 5.385, 19.037], [9.418, 4.011, 17.63], [4.278, 6.52, 19.173], [4.257, -0.121, 23.131], [9.644, 1.561, 17.606], [6.007, 7.895, 21.372], [6.073, 6.772, 17.482], [9.494, 5.171, 21.174], [7.766, 2.72, 17.735], [9.541, 0.167, 19.078], [9.506, 2.646, 21.371], [2.506, 1.172, 22.758], [0.804, 8.021, 17.748], [4.256, 5.128, 23.13], [0.686, 6.577, 19.177], [8.987, 5.394, 15.239], [0.746, 4.061, 19.493], [0.82, 7.412, 14.24], [0.152, 7.66, 15.589], [9.784, 0.707, 15.671], [1.314, 2.188, 14.608], [6.139, 5.346, 12.591], [3.171, 9.882, 15.166], [5.06, 0.533, 15.048], [6.905, 1.254, 13.381], [7.754, 6.57, 19.316], [6.165, 1.098, 16.004], [4.198, 9.268, 19.368], [9.761, 3.933, 13.963], [6.07, 9.328, 17.577], [7.672, 1.562, 15.999], [1.529, 0.692, 14.792], [9.541, 1.498, 13.715], [6.326, 7.635, 14.064], [5.824, 0.339, 13.747]]}, "notes_on_the_results": {"known_limit": "Where our DFT code holds a lanthanide's 4f shell in the core, it uses pslibrary's PAW files with an added f projector. That projector was set by agreement with VASP, so a repeat in VASP isn't wholly independent. "}, "run_times": ["melt and quench of 2 cells with the learned potential PET-MAD, 64 runs (162 atoms): 2,083 to 5,245 s each on 4 vCPUs (AMD EPYC, Intel Xeon).", "r²SCAN relaxation in our DFT code, 128 runs (162 atoms): 116 to 1,040 s each on 16 vCPUs (AMD EPYC, Intel Xeon).", "HSE06 single point in our DFT code, 4 runs (162 atoms): 441 to 1,067 s each on 16 vCPUs (AMD EPYC, Intel Xeon)."]}